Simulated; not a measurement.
{"formula": "HgIn4As4Se", "space_group": "R3m", "property": "point defect", "of": {"defect": "F on Se's site"}, "method": {"name": "HSE06 supercell at one k-point, with the atoms held where r²SCAN+rVV10 left them after a search in PBEsol, and corrected for its size", "program": "VASP 6.6.1, with our DFT code for the band gap and the permittivities, and pydefect 0.10.1 for the correction", "known_error": "Twenty donors' levels were 0.13 eV from measured ones on average, but the eight deeper than 0.1 eV were 0.3 off and the worst 1.2; those tests had no host whose gap r²SCAN closes."}, "notes": ["Charges from +1 to −1 were calculated, in a supercell of 70 atoms whose images lie 11.4 Å apart. There, at one mean-value k-point, away from Γ, VASP relaxed twelve defect structures with PBEsol, and then, with r²SCAN+rVV10, the best at each charge that the defect held. A relaxation stops, often at its first step in the second functional, once it is predicted to gain under 4 meV more in the first or 8 meV in the second, and that gain is counted. One that runs out of steps may have up to 50 meV left. The size correction (after Kumagai and Oba) uses a static permittivity of 14.5 to 15.3 by axis, from our DFT code's perturbation theory with r²SCAN. That functional gives this crystal next to no gap, so the permittivity is a rough one, from a coarse k-mesh that avoids the points of high symmetry.", "A shallow level's depth isn't the hybrid's own, since the model takes its mass and permittivity from the study in r²SCAN."], "caution": "Some of these results are doubtful; see the notes after them.", "structure": {"cell": {"a": 4.304, "c": 52.931}, "sites": [["Hg", "3a", 0, 0, 0], ["In", "3a", 0, 0, 0.1972], ["In", "3a", 0, 0, 0.3978], ["In", "3a", 0, 0, 0.5965], ["In", "3a", 0, 0, 0.7975], ["As", "3a", 0, 0, 0.0483], ["As", "3a", 0, 0, 0.2471], ["As", "3a", 0, 0, 0.4477], ["As", "3a", 0, 0, 0.8474], ["Se", "3a", 0, 0, 0.6458]], "relaxed_in": "r²SCAN+rVV10", "starting_structure": "a calculated one, made by putting other elements into a structure from the Materials Project or the Crystallography Open Database and relaxing it with the learned potential PET-OMat"}, "values": {"host_band_gap_eV": 0.3, "stable_charges": [1, 0], "transition_levels": [{"charges": "+1/0", "above_valence_band_eV": 0.3, "below_conduction_band_eV": 0.0, "kind": "shallow donor"}]}, "ground_state": {"method": "r²SCAN+rVV10", "program": "our DFT code", "energy_above_hull_meV_per_atom": 10, "magnetic_order": "none"}, "notes_on_the_results": {"notes": ["VASP then ran HSE06 on two of the defect's structures and on the perfect cell, with the atoms held. Those are the states that were stable in r²SCAN or might become so, and the hybrid hasn't tested any other charge. The valence-band top is the perfect cell's highest level, moved by r²SCAN's step from its k-point to the true top, and the gap of 0.3 eV is HSE06's by our DFT code. Spin–orbit coupling is left out, and may narrow that gap by up to a few tenths of an eV.", "As the Fermi level rises through the gap, the defect's charge goes from +1 to 0. (+1/0) is shallow: no deeper state of its electron was found, and a hydrogen-like model with a calculated band mass of 0.049 free-electron masses binds it by under 0.01 eV. No negative state was found to be stable in the gap.", "Counting from the valence-band top, the study from r²SCAN+rVV10's energies, in the same gap, has (+1/0) shallow, under 0.01 eV from the conduction-band bottom by a hydrogen-like model.", "At a charge of +1, it has 1 In at 2.06 Å, where Se had 1 In at 2.60 Å and 3 Hg at 2.72 Å (of which 3 Hg are now 3.19 to 3.24 Å away), and lies 0.4 Å off the site.", "In HSE06 some of the charge is in a band at a charge of 0, so that state is left out.", "These further numbers aren't settled. A state at a charge of 0 isn't counted, since some of the charge is in a band. If it is counted, then by HSE06's own states, at +1 and 0, (+1/0) lies 1.36 eV inside the conduction band. The energy of so spread an electron depends on the cell. At its one k-point, the perfect crystal's lowest empty level lies 1.52 eV above the conduction-band bottom, and the electron gains up to 0.07 eV by exchange with itself.", "With so narrow a gap in r²SCAN the bands are far from parabolic, so the band mass is rough, and so is a shallow level's depth. Only the nearest neighbours are listed, so longer bonds may be left out.", "In r²SCAN+rVV10 the crystal's bands meet or nearly do, so its step to the valence-band top is rough.", "The remaining notes are on the crystal's structure and ground state.", "The ground state's bands, in r²SCAN+rVV10, touch or overlap only slightly, and that functional can close a real gap."]}, "run_times": {"this_property": ["Our DFT code, r²SCAN single point, 2 runs (10 atoms): 14 s (49 k-points) and 35 s (361 k-points) on 4 vCPUs (AMD EPYC).", "Our DFT code, r²SCAN single point with band energies, 2 runs (10 atoms, 196 k-points): 16 s (bands at 88 k-points) and 42 s (bands at 280 k-points) on 16 vCPUs (AMD EPYC).", "Our DFT code, r²SCAN single point with band energies (10 atoms, 196 k-points, bands at 3 k-points): 23 s on 4 vCPUs (AMD EPYC).", "Our DFT code, HSE06 single point (10 atoms, 64 k-points): 71 s on 16 vCPUs (AMD EPYC).", "Our DFT code, HSE06 single point with band energies, 2 runs (10 atoms, 64 k-points, bands at 3 k-points): 86 s to 1.9 min each on 16 vCPUs (AMD EPYC).", "Our DFT code, r²SCAN single point with band energies (10 atoms, 100 k-points, bands at 4 k-points): 10 s on 4 vCPUs (AMD EPYC).", "Our DFT code, r²SCAN DFPT permittivity and Born charges with their ground state (10 atoms, 25 k-points): 10 min on 4 vCPUs (Intel Xeon Platinum 8488C).", "Our DFT code, r²SCAN DFPT Γ-point phonons with their ground state (10 atoms, 25 k-points): 34 min on 4 vCPUs (AMD EPYC).", "pydefect, finite-size charge corrections, 12 runs: 2 to 3 s each on 4 vCPUs, summing to 26 s.", "Its runs, timed or not, include those on the perfect crystal, and the semilocal search for the defect's structures."]}}